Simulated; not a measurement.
{"formula": "YbAu2", "space_group": "I4/mmm", "property": "relaxed structure and formation energy", "method": {"name": "r²SCAN", "program": "our DFT code", "known_error": "On alloys and other crystals with few anions or none in our tests, it missed measured formation enthalpies by 0.05 eV per atom and volumes by 1.5% on average."}, "notes": ["A learned potential took the relaxation's first steps, and DFT finished it. No distortion of lower symmetry was looked for, except any that an order of spins or orbitals brings, so the crystal may be unstable against one.", "The hull is built from a list of measured and predicted phases of these elements, in the same method. Most of those were relaxed by a learned potential and then loosely by DFT, which in a few left the potential's cell as it was.", "In our tests the cohesive energies of 22 transition metals missed by 0.4 eV per atom on average, and a compound carries its elements' errors in proportion.", "The states at the Fermi level are averaged over about 0.1 eV.", "The formation energy is relative to fcc Yb and fcc Au.", "r²SCAN binds trivalent Yb too weakly, by about 0.6 eV for each Yb atom beyond its usual error, and divalent YbCl₂ by 0.4, in our tests against measurement. It also puts Yb's filled 4f levels too high, which narrows the gap of a compound of divalent Yb or closes it."], "caution": "Some of these results are doubtful; see the notes after them.", "structure": {"cell": {"a": 3.718, "c": 9.036}, "sites": [["Yb", "2a", 0, 0, 0], ["Au", "4e", 0, 0, 0.3342]], "relaxed_in": "r²SCAN", "before_relaxation": {"source": "a measured one from the Crystallography Open Database", "space_group": "I4/mmm", "cell": {"a": 3.633, "c": 8.883}, "sites": [["Yb", "2a", 0, 0, 0], ["Au", "4e", 0, 0, 0.333]]}}, "values": {"formation_energy_eV_per_atom": -0.824, "energy_above_hull_meV_per_atom": 0, "cohesive_energy_eV_per_atom": 3.78, "band_gap_eV": 0.0, "states_at_fermi_level_per_eV_per_atom": 1.49, "unenhanced_sommerfeld_coefficient_mJ_per_K2_per_mol_of_atoms": 3.51, "density_g_per_cm3": 15.07, "volume_Å3_per_atom": 20.82, "magnetic_order": "antiferromagnetic", "kind_of_order_is_decided_in_this_method": true, "net_moment_μB_per_formula_unit": 0.0, "formation_energy_with_spin_orbit_eV_per_atom": -0.844, "band_gap_with_spin_orbit_eV": 0.0, "states_at_fermi_level_with_spin_orbit_per_eV_per_atom": 1.94, "dimensions_of_bonding": 3, "is_polar": false, "nearest_neighbours_Å": {"Au–Au": 3.0, "Yb–Au": 3.02}, "neighbours": {"Yb": "10 Au (2 at 3.02 and 8 at 3.03 Å)", "Au": "5 Au (1 at 3.00 and 4 at 3.04 Å) and 5 Yb (1 at 3.02 and 4 at 3.03 Å)"}, "shortest_distances_of_other_pairs_Å": {"Yb–Yb": 3.72}, "lowest_mixture_of_other_formulas": [{"formula": "YbAu3", "space_group": "Pmmn", "share_of_atoms": 0.533, "formation_energy_eV_per_atom": -0.677, "structure_is_from": "the Materials Project"}, {"formula": "Yb3Au4", "space_group": "R-3", "share_of_atoms": 0.467, "formation_energy_eV_per_atom": -0.911, "structure_is_by_analogy": true}], "energy_above_that_mixture_meV_per_atom": -38}, "measured": ["Measured at an unlisted temperature: a = 3.633 Å and c = 8.883 Å (Atoji, The Journal of Chemical Physics, 1970; COD 1510477). The relaxed volume is 6.5% larger. In the measured cell, the relaxed fractional coordinates put every atom within 0.02 Å of its measured place.", "The measured melting point is 1513 K, from an assessed phase diagram (assessed by the Alloy Phase Diagram Program).", "Measured: volume 19.54 Å³/atom (diffraction).", "Measured: volume 19.53 Å³/atom (diffraction)."], "notes_on_the_results": {"notes": ["The values with spin–orbit coupling rest on a further run, with no atom moved and the spins started along c. All the others leave it out. In our tests on six compounds, our DFT code and VASP differed by 0.01 eV per atom on average in the coupling's effect on the formation energy. The coupling's change in the states at the Fermi level is so large that it may come from a sharp peak in the density of states, and is then unreliable.", "Its volume ends 7% larger than in the measured structure from which it began, which is beyond the usual error.", "Another structure of this formula, one built by analogy with a form of YbAg₂, in space group Imma, lies 5 meV per atom above the crystal, which counts as a tie, and its volume is about 4% larger.", "The relaxed crystal is itself among the listed phases, one from the Materials Project, and the Materials Project or the COD lists a sample in its space group.", "DFT often gives a metal weak moments that the real one lacks, so this one's may not be real.", "Spin–orbit coupling takes its largest spin moment from 0.35 to 0.24 μB."]}, "run_times": {"relaxation_and_ground_state": ["Our DFT code, r²SCAN single point, 6 runs: from 6 s (3 atoms, 864 k-points, light settings) to 94 s (6 atoms, 432 k-points, spin-polarised, light settings) on 4 vCPUs, summing to 3.4 min.", "Our DFT code, r²SCAN single point, 2 runs (6 atoms, spin-polarised): 35 s (512 k-points, light settings) and 3.8 min (2,048 k-points) on 16 vCPUs (Intel Xeon).", "Our DFT code, r²SCAN relaxation (3 atoms, 576 k-points, spin-polarised, 7 steps): 1.7 min on 16 vCPUs (Intel Xeon).", "Our DFT code, r²SCAN relaxation (3 atoms, 3,888 k-points, spin-polarised, 4 steps): 24 s on one H100 GPU.", "Our DFT code, r²SCAN relaxation (3 atoms, 4,096 k-points, spin-polarised, 5 steps): 12 min on 4 vCPUs (Intel Xeon Platinum 8259CL).", "Our DFT code, r²SCAN single point with band energies (6 atoms, 2,048 k-points, bands at 482 k-points, spin-polarised): 5.6 min on 16 vCPUs (Intel Xeon).", "Our DFT code, r²SCAN single point with density of states (6 atoms, 192 k-points, 1,536-point k-mesh for the density of states, spin-polarised): 73 s on 16 vCPUs (Intel Xeon).", "Our DFT code, r²SCAN+SOC single point with density of states (6 atoms, 192 k-points, 1,536-point k-mesh for the density of states): 54 s on one H100 GPU.", "Together these used 4.5 vCPU-hours and 78 s of an H100."]}}